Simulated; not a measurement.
{"formula": "BaCaCuF7", "space_group": "P2_1/c", "property": "relaxed structure and formation energy", "method": {"name": "r²SCAN", "program": "dft", "known_error": "On oxides and halides in our tests, it missed measured formation enthalpies by 0.07 eV per atom and volumes by 1% on average. Its competing phases and elements may have used any of our builds. Put on one zero, their energies agreed within 0.13 meV per atom in nine of ten, but about one magnetic run in fifty ended in another state."}, "notes": ["The hull is built from a list of measured and predicted phases of these elements, in the same method. Most of those were relaxed by a learned potential and then loosely by DFT, which in a few left the potential's cell as it was.", "In our tests the cohesive energies of 22 transition metals missed by 0.4 eV per atom on average, and a compound carries its elements' errors in proportion.", "A label such as F1 counts that element's sites, in the structure's order.", "The formation energy is relative to bcc Ba, fcc Ca, fcc Cu and F₂ molecules.", "r²SCAN can choose the wrong magnetic order, or give one to a crystal that really has none."], "caution": "Some of these results are doubtful; see the notes after them.", "values": {"formation_energy_eV_per_atom": -3.226, "energy_above_hull_meV_per_atom": 16, "cohesive_energy_eV_per_atom": 4.64, "band_gap_eV": 1.89, "gap_is_direct": false, "least_direct_gap_eV": 1.95, "density_g_per_cm3": 4.45, "volume_Å3_per_atom": 13.95, "magnetic_order": "antiferromagnetic", "kind_of_order_is_decided_in_this_method": true, "net_moment_μB_per_formula_unit": 0.0, "dimensions_of_bonding": 3, "is_polar": false, "nearest_neighbours_Å": {"Cu–F": 1.87, "Ca–F": 2.18, "Ba–F": 2.58}, "neighbours": {"Ba": "11 F at 2.58 to 3.18 Å", "Ca": "8 F (7 at 2.18 to 2.46 and 1 at 2.91 Å) [1 more F at 3.27 Å]", "Cu": "6 F at 1.87 to 1.91 Å [CuF₆ octahedron, angles 83 to 99°]", "F1 and F7": "1 Cu at 1.90 to 1.91 Å, 1 Ca at 2.31 to 2.46 Å and 2 Ba at 2.89 to 3.06 Å", "F2": "1 Ca at 2.18 Å and 2 Ba at 2.58 Å", "F3": "1 Cu at 1.89 Å and 2 Ca at 2.31 and 2.45 Å", "F4": "1 Cu at 1.88 Å, 1 Ca at 2.36 Å and 2 Ba at 2.78 and 3.18 Å", "F5": "1 Cu at 1.87 Å and 2 Ba at 2.71 and 2.74 Å", "F6": "1 Cu at 1.91 Å, 2 Ca at 2.26 and 2.91 Å and 1 Ba at 2.91 Å"}, "shortest_distances_of_other_pairs_Å": {"Ca–Cu": 3.27, "Ba–Cu": 3.72}, "lowest_mixture_of_other_formulas": [{"formula": "Ba3Cu2F12", "space_group": "Pnnm", "share_of_atoms": 0.567, "formation_energy_eV_per_atom": -3.083, "structure_is_by_analogy": true}, {"formula": "CaF2", "space_group": "Fm-3m", "share_of_atoms": 0.3, "formation_energy_eV_per_atom": -4.245, "structure_is_from": "the Materials Project"}, {"formula": "CuF3", "space_group": "R-3c", "share_of_atoms": 0.133, "formation_energy_eV_per_atom": -1.662, "structure_is_from": "our own calculations"}], "energy_above_that_mixture_meV_per_atom": 16}, "structure": {"cell": {"a": 5.482, "b": 10.864, "c": 9.375, "beta": 92.11}, "sites": [["Ba", "4e", 0.2319, 0.1527, 0.4809], ["Ca", "4e", 0.225, 0.5769, 0.3621], ["Cu", "4e", 0.3085, 0.655, 0.6974], ["F", "4e", 0.0305, 0.7321, 0.7739], ["F", "4e", 0.1124, 0.5268, 0.1438], ["F", "4e", 0.1424, 0.5214, 0.6087], ["F", "4e", 0.2294, 0.7406, 0.5275], ["F", "4e", 0.3995, 0.5562, 0.8534], ["F", "4e", 0.4134, 0.1048, 0.9055], ["F", "4e", 0.5036, 0.7126, 0.2718]], "relaxed_in": "r²SCAN", "before_relaxation": {"source": "a calculated one from the Alexandria database", "space_group": "P2_1/c", "cell": {"a": 5.622, "b": 10.976, "c": 9.529, "beta": 92.41}, "sites": [["Ba", "4e", 0.2288, 0.1514, 0.4796], ["Ca", "4e", 0.2228, 0.5742, 0.3586], ["Cu", "4e", 0.3064, 0.6539, 0.6967], ["F", "4e", 0.0295, 0.732, 0.7731], ["F", "4e", 0.1104, 0.526, 0.1431], ["F", "4e", 0.1469, 0.5159, 0.6089], ["F", "4e", 0.218, 0.7357, 0.5252], ["F", "4e", 0.4041, 0.5577, 0.8546], ["F", "4e", 0.4143, 0.1059, 0.9055], ["F", "4e", 0.4978, 0.7099, 0.269]]}}, "notes_on_the_results": {"notes": ["DFT reaches this structure both by itself and after a learned potential has taken the relaxation's first steps. No distortion of lower symmetry was looked for, except any that an order of spins or orbitals brings, so the crystal may be unstable against one.", "Through its 11 F, Ba shares faces with 1 Ca and 1 Cu, edges with 4 Ba, 2 Ca and 2 Cu, and corners with 2 Ba, 3 Ca and 2 Cu. Through its 8 F, Ca shares faces with 1 Ba and 1 Cu, edges with 2 Ba, 2 Ca and 1 Cu, and corners with 3 Ba and 2 Cu. Through its 6 F, Cu shares faces with 1 Ba and 1 Ca, edges with 2 Ba and 1 Ca, and corners with 2 Ba and 2 Ca.", "Another structure of this formula, one from the Materials Project in space group P2_1/c too but with its atoms arranged differently, lies 54 meV per atom above the crystal.", "The band gap is indirect, from Γ to the zone-boundary point k = (0.5, 0.5, 0). The least direct gap lies at a point near k = (0.25, 0.14, 0.05). Here k is in the reciprocal axes of the conventional cell.", "Without a U, the gap in r²SCAN of a compound with moments on an open d shell can be several times too narrow."]}, "run_times": {"relaxation_and_ground_state": ["The learned potential PET-MAD, first guess at the structure, which DFT may not use (40 atoms): 15 s on 4 vCPUs (AMD EPYC).", "r²SCAN single point, 24 runs: from 10 s (40 atoms, 20 k-points, spin-polarised, light settings) to 1.8 min (40 atoms, 72 k-points, spin-polarised) on 16 vCPUs (AMD EPYC), summing to 11 min.", "r²SCAN single point, 2 runs (40 atoms, 20 k-points, light settings): 20 to 23 s each on 4 vCPUs.", "r²SCAN relaxation, 5 runs (40 atoms): from 17 s (20 k-points, spin-polarised, 2 steps) to 57 s (20 k-points, spin-polarised, 9 steps) on 16 vCPUs (AMD EPYC), summing to 2.3 min.", "r²SCAN single point with band energies, 2 runs (40 atoms, 72 k-points, spin-polarised): 1.7 min (bands at 34 k-points) and 2.6 min (bands at 75 k-points) on 16 vCPUs (AMD EPYC).", "Together these used 4.9 vCPU-hours."]}}